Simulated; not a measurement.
{"formula": "SrMg9Pt2", "space_group": "I4_1/amd", "property": "plasma frequency and Fermi velocity", "method": {"name": "r²SCAN", "program": "The DFT code and BoltzTraP2 26.3.1", "known_error": "In our tests on 28 metals, its plasma frequencies missed the measured ones by 13% in the median and were mostly too high, most of all in the magnets Fe and FeSn, at 1.7 and 2.6 times the measured."}, "notes": ["BoltzTraP2 interpolated the bands from 1881 irreducible k-points. The sums over the Fermi surface are at 300 K, without spin–orbit coupling. The plasma frequency is Drude's, unscreened. All electrons are taken to have one mean free path λ, which isn't calculated. Correlations that make electrons heavier are left out."], "values": {"plasma_frequency_eV": 3.34, "rms_fermi_velocity_1e5_m_per_s": 3.97, "resistivity_times_mean_free_path_1e-16_ohm_m2": 19.1, "lowest_plasma_frequency_eV": 3.08, "highest_plasma_frequency_eV": 3.47, "resistivity_times_mean_free_path_along_best_axis_1e-16_ohm_m2": 17.8, "resistivity_times_mean_free_path_along_worst_axis_1e-16_ohm_m2": 22.2}, "structure": {"origin_choice": 2, "cell": {"a": 11.702, "c": 7.662}, "sites": [["Sr", "4a", 0, 0.75, 0.125], ["Mg", "4b", 0, 0.25, 0.375], ["Mg", "32i", 0.1233, 0.0513, 0.1974], ["Pt", "8d", 0, 0, 0.5]], "relaxed_in": "r²SCAN", "starting_structure": "a calculated one from the Alexandria database"}, "ground_state": {"method": "r²SCAN", "program": "dft", "energy_above_hull_meV_per_atom": 39, "magnetic_order": "none"}, "notes_on_the_results": {"notes": ["The plasma frequency is 3.47 eV in the ab plane and 3.08 along c, with a root mean square of 3.34. On their own k-mesh, these sums have 0.59 states per eV and atom at the Fermi level.", "The resistivity times λ is 17.8 × 10⁻¹⁶ Ω m² in the ab plane and 22.2 along c, with a harmonic mean of 19.1."]}, "run_times": {"this_property": ["r²SCAN single point with band energies, 12 runs (24 atoms, 96 k-points): from 12 s (bands at 26 k-points) to 1.8 min (bands at 940 k-points) on 16 vCPUs, summing to 9.3 min.", "BoltzTraP2, band interpolation and Boltzmann transport, 6 runs (24 atoms, 10 bands): from 3 s (285 irreducible k-points) to 31 s (1,881 irreducible k-points) on 4 vCPUs (AMD EPYC), summing to 54 s.", "Together these used 2.5 vCPU-hours."]}}